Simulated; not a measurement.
{"formula": "Bi2MgTiO6", "space_group": "R3", "property": "Bader charges", "method": {"name": "r²SCAN, with Bader's analysis of the density", "program": "our DFT code", "known_error": "In our tests on over 100 crystals, our DFT code's and VASP's mean charges of an element differed by 0.01 e in the median, and by about 0.3 e at most, in perchlorates, where our DFT code's match a calculation with all the electrons."}, "notes": ["Sites are numbered by element in the order of the structure's list, and are given only where an element's atoms differ by 0.05 e or more.", "A Bader charge is not an oxidation state: in a salt it's usually smaller, and in an alloy it also counts how the atoms share the space.", "Our own script averages the atoms' charges, and gives any maximum of the density on a bond between two like atoms of a non-metal or metalloid to those atoms.", "The values leave out spin–orbit coupling.", "The remaining notes are on the crystal's structure and ground state.", "With spin–orbit coupling a gap in r²SCAN is usually too narrow, so it needn't be nearer the real one than the gap without."], "values": {"mean_charges_e": {"Bi": 1.94, "Mg": 1.76, "Ti": 2.31, "O": -1.33}, "charges_of_unlike_sites_e": {"O1": -1.36, "O2": -1.3}, "mean_basin_volumes_Å3": {"Bi": 17.9, "Mg": 4.6, "Ti": 7.0, "O": 13.1}}, "structure": {"cell": {"a": 5.589, "c": 13.98}, "sites": [["Bi", "3a", 0, 0, 0], ["Bi", "3a", 0, 0, 0.493], ["Mg", "3a", 0, 0, 0.7162], ["Ti", "3a", 0, 0, 0.2173], ["O", "9b", 0.1041, 0.3623, 0.7821], ["O", "9b", 0.1108, 0.7722, 0.2795]], "relaxed_in": "r²SCAN", "starting_structure": "a calculated one from the Materials Project"}, "ground_state": {"method": "r²SCAN", "program": "our DFT code", "energy_above_hull_meV_per_atom": 14, "magnetic_order": "none"}, "notes_on_the_results": {"notes": ["The remaining notes are on the crystal's structure and ground state.", "Without spin–orbit coupling, a wide gap in r²SCAN of an oxide of Bi is typically within about 10% of the measured edge of absorption."]}, "run_times": {"this_property": ["Our DFT code, r²SCAN single point with Bader charges (10 atoms, 7×7×7 k-mesh): 18 s on 4 vCPUs (AMD EPYC)."]}}